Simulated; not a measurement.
{"formula": "KNd(SO4)2", "space_group": "P-1", "property": "dielectric response", "method": {"name": "r²SCAN perturbation theory, at 0 K", "program": "our DFT code", "known_error": "In our tests against measurements, in r²SCAN, electronic permittivities of main-group and closed-shell compounds were typically 4% too high (65 crystals), and static ones under 20 were 4% off (85, mostly measured at room temperature); in oxides with 4f in the core, three electronic ones were within 7% and four static ones under 30 were 1 to 22% off."}, "notes": ["The indices and the reflectance, at normal incidence, hold well below the gap and above the vibrations, and the polarisability is by Clausius and Mossotti's relation. A single permittivity is a mean over directions, and the single index and the reflectance follow from the mean electronic permittivity. The principal indices are listed lowest first, and the birefringence is their spread.", "Tensors have x along a and y in the plane of a and b, and a Born tensor is that of the atom at its site's listed position, with a row for each direction of the field. An element's sites are numbered in the structure's order.", "The listed frequencies are harmonic, at Γ and transverse, with each degenerate set given once. Stability away from Γ wasn't calculated.", "The remaining notes are on the crystal's structure and ground state.", "Nd is calculated as trivalent, with its 4f electrons held in the core, so their moment and levels are left out. Its PAW file is pslibrary's, regenerated with an added f projector that was set by agreement with VASP.", "The gap in r²SCAN is usually too narrow, but the 4f levels that are left out, above all Pr's and Tb's, can really lie inside a wide gap, and make the real one narrower still."], "values": {"static_permittivity": 8.43, "electronic_permittivity": 2.74, "ionic_permittivity": 5.69, "refractive_index": 1.66, "principal_refractive_indices": [1.606, 1.676, 1.685], "birefringence": 0.079, "reflectance_below_the_gap": 0.061, "electronic_polarisability_Å3_per_formula_unit": 13.9, "static_permittivity_tensor": [[9.53, 0.51, -0.63], [0.51, 7.36, -1.24], [-0.63, -1.24, 8.4]], "electronic_permittivity_tensor": [[2.83, 0.02, 0.02], [0.02, 2.65, -0.1], [0.02, -0.1, 2.75]], "born_charges_e": [{"site": "K", "mean": 1.25, "tensor": [[1.16, -0.01, -0.06], [0, 1.36, 0.11], [-0.05, 0.14, 1.24]]}, {"site": "Nd", "mean": 4.11, "tensor": [[4.4, 0.07, 0.26], [-0.04, 3.77, -0.4], [0.01, -0.57, 4.16]]}, {"site": "S1", "mean": 3.59, "tensor": [[3.98, 0.28, 0.18], [-0.03, 2.92, -0.47], [0.24, -0.61, 3.85]]}, {"site": "S2", "mean": 3.75, "tensor": [[4.02, -0.19, -0.19], [0.38, 3.73, -0.52], [0.27, -0.01, 3.52]]}, {"site": "O1", "mean": -1.54, "tensor": [[-1.99, 0.38, -0.3], [0.41, -1.3, -0.01], [-0.33, 0.05, -1.33]]}, {"site": "O2", "mean": -1.67, "tensor": [[-1.49, -0.57, -0.02], [-0.64, -2.26, -0.37], [-0.13, -0.57, -1.27]]}, {"site": "O3", "mean": -1.53, "tensor": [[-1.53, 0.04, 0.67], [-0.06, -1.23, -0.16], [0.58, -0.2, -1.84]]}, {"site": "O4", "mean": -1.46, "tensor": [[-1.46, -0.11, -0.39], [-0.03, -1.34, -0.32], [-0.37, -0.32, -1.58]]}, {"site": "O5", "mean": -1.62, "tensor": [[-1.06, -0.02, -0.05], [0, -1.27, 0.86], [-0.03, 0.94, -2.53]]}, {"site": "O6", "mean": -1.58, "tensor": [[-1.07, 0.07, 0.04], [0.02, -2.09, 0.87], [0.01, 0.72, -1.59]]}, {"site": "O7", "mean": -1.69, "tensor": [[-2.61, 0.51, -0.7], [0.37, -1.11, 0.24], [-0.66, 0.19, -1.36]]}, {"site": "O8", "mean": -1.6, "tensor": [[-2.35, -0.46, 0.55], [-0.37, -1.18, 0.16], [0.45, 0.22, -1.26]]}], "infrared_active_frequencies_cm-1": [90, 98, 111, 128, 137, 148, 156, 165, 175, 195, 208, 215, 220, 230, 255, 434, 459, 469, 492, 587, 596, 600, 611, 637, 651, 989, 996, 1063, 1072, 1097, 1107, 1151, 1230], "permittivity_that_each_adds": [0.46, 1.15, 0.2, 0.14, 0.66, 0.36, 0.24, 0.13, 0.54, 0.22, 0.13, 0.37, 0.1, 0.26, 0.04, 0.01, 0.0, 0.0, 0.0, 0.02, 0.04, 0.01, 0.03, 0.04, 0.02, 0.0, 0.01, 0.12, 0.06, 0.07, 0.09, 0.14, 0.0], "other_optical_frequencies_cm-1": [65, 85, 96, 97, 115, 131, 151, 152, 159, 173, 179, 192, 200, 204, 218, 222, 237, 254, 432, 442, 467, 474, 594, 609, 616, 623, 642, 655, 993, 1004, 1080, 1083, 1102, 1123, 1146, 1156], "highest_polar_longitudinal_frequency_cm-1": 1260}, "structure": {"cell": {"a": 5.427, "b": 6.955, "c": 8.447, "alpha": 86.06, "beta": 88.56, "gamma": 88.26}, "sites": [["K", "2i", 0.2487, 0.1512, 0.3131], ["Nd", "2i", 0.185, 0.3187, 0.7961], ["S", "2i", 0.2581, 0.6731, 0.4309], ["S", "2i", 0.2788, 0.8014, 0.954], ["O", "2i", 0.037, 0.8061, 0.4248], ["O", "2i", 0.123, 0.6395, 0.9136], ["O", "2i", 0.164, 0.8783, 0.0978], ["O", "2i", 0.2225, 0.5359, 0.3069], ["O", "2i", 0.2758, 0.5773, 0.5904], ["O", "2i", 0.288, 0.9507, 0.8222], ["O", "2i", 0.4673, 0.2737, 0.0136], ["O", "2i", 0.4828, 0.7848, 0.3927]], "relaxed_in": "r²SCAN", "starting_structure": "a calculated one from the Materials Project"}, "ground_state": {"method": "r²SCAN", "program": "our DFT code", "energy_above_hull_meV_per_atom": 5, "magnetic_order_without_4f_moments": "none"}, "notes_on_the_results": {"notes": ["Of the 5.69 that the ions add to the mean permittivity, 1.15 comes from the vibration at 98 cm⁻¹ (kinetic energy 70% O, 16% Nd and 13% S), 0.66 from that at 137 cm⁻¹ (48% O, 38% Nd and 12% S) and 0.54 from that at 175 cm⁻¹ (59% O and 33% Nd). The lowest vibration that adds 0.1 or more is at 90 cm⁻¹ (85% K), and adds 0.46. The polar vibrations' mean frequency, weighted by what each adds and taken over inverse squares, is 135 cm⁻¹.", "The lowest optical vibration's kinetic energy is 54% Nd, 22% K and 20% O, and the highest one's 56% O and 44% S.", "The structure's symmetry forbids piezoelectricity.", "The remaining notes are on the crystal's structure and ground state.", "The crystal lies 5 meV per atom above another structure of this formula, a measured one (COD 1540153) in space group P2_1/c."]}, "run_times": {"this_property": ["Our DFT code, r²SCAN DFPT Γ-point phonons, permittivity and Born charges with their ground state (24 atoms, 36 k-points): 15 min on 16 vCPUs (AMD EPYC)."]}}